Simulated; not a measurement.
{"formula": "La2RuRh3Si4", "space_group": "P-4m2", "property": "electric field gradients and quadrupole couplings", "method": {"name": "r²SCAN", "program": "dft", "known_error": "In our tests on 74 crystals, 83 quadrupole couplings of various elements lay typically 10% from the measured ones, and within 25% four times in five, though small ones can be far off."}, "notes": ["The gradients are for atoms at rest. Vzz is the tensor's principal value of largest size. A coupling is the size of eQVzz/h, for the isotope's tabulated quadrupole moment Q (Stone, IAEA, INDC(NDS)-0833, 2021). A site's number counts its element's sites in the structure's order."], "structure": {"cell": {"a": 4.151, "c": 10.26}, "sites": [["La", "2g", 0, 0.5, 0.2472], ["Ru", "1a", 0, 0, 0], ["Rh", "1b", 0.5, 0.5, 0], ["Rh", "1c", 0.5, 0.5, 0.5], ["Rh", "1d", 0, 0, 0.5], ["Si", "2g", 0, 0.5, 0.6196], ["Si", "2g", 0, 0.5, 0.8858]], "relaxed_in": "r²SCAN", "starting_structure": "a guess, made by putting other elements into another crystal's structure, and relaxing or resizing it with learned potentials"}, "values": {"sites": {"La": {"Vzz_1e21_V_per_m2": -8.92, "asymmetry": 0.05, "Vzz_axis": "along c", "isotope": "139La", "quadrupole_coupling_size_MHz": 44.5, "highest_NQR_line_MHz": 9.52}, "Ru": {"Vzz_1e21_V_per_m2": 0.92, "asymmetry": 0.0, "isotope": "101Ru", "quadrupole_coupling_size_MHz": 10.2, "highest_NQR_line_MHz": 3.06}, "Rh1": {"Vzz_1e21_V_per_m2": 2.39, "asymmetry": 0.0}, "Rh2": {"Vzz_1e21_V_per_m2": -4.2, "asymmetry": 0.0}, "Rh3": {"Vzz_1e21_V_per_m2": -4.1, "asymmetry": 0.0}, "Si1": {"Vzz_1e21_V_per_m2": 1.71, "asymmetry": 0.05}, "Si2": {"Vzz_1e21_V_per_m2": 2.81, "asymmetry": 0.48}}}, "ground_state": {"method": "r²SCAN", "program": "dft", "energy_above_hull_meV_per_atom": 0, "magnetic_order": "none"}, "notes_on_the_results": {"notes": ["At Ru, Rh1, Rh2, Rh3, Si1 and Si2, a coarser mesh of k-points may change the gradient by up to a quarter, or by 0.04 × 10²¹ V/m² where it is small."]}, "run_times": {"this_property": ["r²SCAN single point with electric field gradients (10 atoms, 2,250 k-points): 31 s on 16 vCPUs (AMD EPYC).", "r²SCAN single point with electric field gradients (10 atoms, 1,024 k-points): 48 s on 4 vCPUs (AMD EPYC).", "Together these used 11 vCPU-minutes."]}}